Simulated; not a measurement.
{"series": "Cu in place of Si at the grain boundaries of MoSi2 (C11b)", "what_changes": "the boundary", "about": "These values are gathered from the members' own records, and the series may have further members that aren't given here. A pair of members is compared in the methods that have both. The methods disagree on it if two put it in opposite orders, each by more than any stated margin, and it's otherwise too close to tell if one is within that margin. Signs are counted likewise. A percentage is null where the mean size is within the margin. Agreement between methods doesn't show that they're right.", "quantities": [{"quantity": "segregation energy, in eV: the guest's lowest form at the boundary less its lowest in the bulk, so negative where it's bound"}, {"quantity": "change in the ideal work of separation, in eV for each guest, when the boundary is parted into two free faces, with the guest in its lowest form on or just under either face", "methods_and_checks": ["r²SCAN relaxations, from a learned potential's search, with the other methods as single points on those structures, scaled to their own lattices. They're at 0 K, with one guest in a small periodic cell. A guest is kept to its named sort of site, in the bulk too, though it may prefer another. In our tests on 6 cases in conducting compounds, twice the area moved the lowest segregation energy by 0.03 eV on average (3% of the mean size, and at most 0.05 eV), and the change in the work of separation by 0.02 eV on average (2% of the mean size, and at most 0.03 eV). Harder searches on other potentials found a form over 0.05 eV lower, in the bulk or at the boundary, in 1 of 20 random cases, and on the faces in 1 of 20. The wider cells were of NiAl, RuAl and TiN, the searches were in those, ZrN and TaN, and neither had a silicide or an antisite. Too few measurements could be compared to pass or fail our changes to cohesion in conducting compounds. r²SCAN had the right sign for 0 of 2 guests that mechanical tests find to strengthen NiAl's boundaries, or for 2 of 2 with the guest left where the cut finds it. No other compound was checked."], "members": [{"member": "(103)[010] symmetric tilt boundary", "r²SCAN": 0.9, "PBEsol": 0.92, "RPBE": 0.76}, {"member": "(211) twin boundary"}, {"member": "(112)[1-10] symmetric tilt boundary"}, {"member": "(114)[1-10] symmetric tilt boundary", "note": "In r²SCAN, on the faces, the cell without the guest is magnetic, which may be an artefact. So its faces are metastable, and the value of a guest that disturbs them is unsure by up to about 0.4 eV.", "r²SCAN": 0.74, "PBEsol": 0.63, "RPBE": 0.45}]}]}